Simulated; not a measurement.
{"formula": "MgZnTeSe", "space_group": "R3m", "property": "surface energy and band edges", "of": {"face": "(1 1 -2 0)", "termination": "MgZnTeSe, with MgZnTeSe at 2.13 Å beneath it as cut"}, "method": {"name": "r²SCAN+rVV10 on a slab, with HSE06 for the band edges that are marked so", "program": "dft", "known_error": "In our tests on ten faces, ionisation energies were on average 0.4 eV off in HSE06 and 0.8 in r²SCAN, and up to 1.1 and 1.7 too low (MgO), and seven faces' affinities 0.3 and 0.4 eV off on average, and up to 0.9 and 1.2; the surface energy is untested."}, "notes": ["The cut breaks 3.9 Mg–Se (2.58 Å) and 3.9 Zn–Te (2.63 Å) bonds per nm², for the two new faces together.", "The slab is bare and stoichiometric. A learned potential (PET-OMat) chose its cut and starting positions, from which r²SCAN+rVV10 relaxed it, with its middle held. A reconstruction may have been missed.", "The remaining notes are on the crystal's structure and ground state.", "The gap in r²SCAN+rVV10 is typically 20 to 30% too narrow, by our tests.", "With spin–orbit coupling a gap in r²SCAN+rVV10 is usually too narrow, so it needn't be nearer the real one than the gap without."], "values": {"surface_energy_J_per_m2": 0.52, "ionisation_energy_eV": 5.58, "electron_affinity_eV": 3.41, "ionisation_energy_hse06_eV": 5.84, "electron_affinity_hse06_eV": 3.3, "gap_at_face_eV": 2.17, "tensile_surface_stress_averaged_over_directions_N_per_m": 0.2, "outer_atoms_move_out_from_slab_middle_A": {"Te": 0.27, "Zn": -0.48, "Se": 0.06, "Mg": -0.52}}, "structure": {"cell": {"a": 4.263, "c": 20.817}, "sites": [["Mg", "3a", 0, 0, 0], ["Zn", "3a", 0, 0, 0.4881], ["Te", "3a", 0, 0, 0.8654], ["Se", "3a", 0, 0, 0.37]], "relaxed_in": "r²SCAN+rVV10", "starting_structure": "a calculated one, made by putting other elements into a structure from the Materials Project or the Crystallography Open Database and relaxing it with the learned potential PET-OMat", "slab": {"atoms": 40, "thickness_A": 21.3, "surface_cell": {"a": 7.36, "b": 7.38, "gamma": 109.5}}}, "ground_state": {"method": "r²SCAN+rVV10", "program": "dft", "energy_above_hull_meV_per_atom": 38, "magnetic_order": "none"}, "notes_on_the_results": {"notes": ["The values leave out spin–orbit coupling, which takes the crystal's gap from 2.17 to 1.92 eV, and can move both band edges."]}, "run_times": {"this_property": ["The learned potential PET-OMat, first guess at the structure, which DFT may not use (4 atoms): 7 s on 4 vCPUs (AMD EPYC).", "The learned potential PET-OMat, screening and relaxations of candidate slabs, 4 runs (at most 128 atoms): from 26 s (1 face) to 2.4 min (12 faces) on 16 vCPUs, summing to 4.3 min.", "r²SCAN+rVV10 single point, 7 runs: from 17 s (40 atoms, 10 k-points, cell with vacuum) to 2.1 min (48 atoms, 56 k-points, cell with vacuum) on 16 vCPUs (AMD EPYC), summing to 4.8 min.", "r²SCAN+rVV10 single point, 5 runs: from 15 s (4 atoms, 120 k-points) to 60 s (20 atoms, 15 k-points, cell with vacuum) on 4 vCPUs, summing to 2.5 min.", "r²SCAN+rVV10 single point, 3 runs: from 7 s (4 atoms, 108 k-points) to 41 s (28 atoms, 9 k-points, cell with vacuum) on 4 vCPUs, summing to 66 s.", "r²SCAN+rVV10 relaxation in a fixed cell (28 atoms, 9 k-points, cell with vacuum, 4 steps): 64 s on 4 vCPUs (Intel Xeon 6975P-C).", "r²SCAN+rVV10 relaxation in a fixed cell, 2 runs (cell with vacuum, 5 steps): 32 s (28 atoms, 8 k-points) and 38 s (40 atoms, 9 k-points) on 16 vCPUs (AMD EPYC).", "r²SCAN+rVV10 relaxation in a fixed cell (20 atoms, 8 k-points, cell with vacuum, 5 steps): 56 s on 4 vCPUs (Intel Xeon Platinum 8488C).", "r²SCAN+rVV10 single point with band energies, 2 runs (cell with vacuum): 48 s (28 atoms, 15 k-points, bands at 26 k-points) and 52 s (40 atoms, 9 k-points, bands at 20 k-points) on 16 vCPUs (AMD EPYC).", "r²SCAN+rVV10 single point with band energies, 2 runs (4 atoms, bands at 1 k-point): 6 s (64 k-points) and 7 s (108 k-points) on 4 vCPUs (AMD EPYC).", "HSE06 single point, 3 runs: from 8 s (4 atoms, 108 k-points) to 41 s (28 atoms, 4 k-points, cell with vacuum) on 16 vCPUs (AMD EPYC), summing to 87 s.", "Together these used 4.0 vCPU-hours.", "These runs were for 4 cuts of its faces together."]}}